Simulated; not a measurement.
{"material": "amorphous Sn₀.₈Hf₀.₂O₂ on GaN", "family": "amorphous insulators on GaN and silicon carbide", "design": {"channel": "GaN", "host": "Sn", "guest": "Hf", "share": 0.2, "nitrogen": 0}, "what": "one periodic stack of amorphous Sn₀.₈Hf₀.₂O₂ and GaN(0001), with two interfaces", "formula": "Ga120Hf8Sn32H18N120O89", "method": "Quenched from the melt with the learned potential PET-MAD, and partly relaxed in r²SCAN with the channel's inner planes held. The barriers use this stack's line-up, HSE06 edges for the channel, and dielectric-dependent PBE0 edges for the vibrating glass. The channel is two mirrored halves, whose backs are capped with hydrogen and face each other across a gap.", "check_against_measurements": {"summary": "Barriers for holes were compared with 18 photoemission values from three groups, mostly of simple oxides on GaN. A change of insulator within one group's values was 0.63 eV off, against 1.03 eV for predicting no change, but among the metal oxides alone it was hardly better than predicting no change. Barriers for electrons failed the same check (1.6 eV off, no better than no change), and oxynitrides, the interface's own dipole and the other properties are unchecked.", "properties": {"barrier for holes": {"bar": "missed, with an error in a change of 0.63 eV, where 0.5 was allowed and predicting no change gives 1.03", "least_change_taken_as_resolved": "0.65 eV"}}, "failed": {"barrier for electrons": "an error in a change of 1.63 eV, against a bar of 0.50 and 1.60 for predicting no change"}}, "known_limit": "Against 12 measured cases on GaN and SiC, ten of this method's conduction edges were within about 0.8 eV, as often high as low. MgO's was about 3 eV too low, and that of an oxide of Al and Ti 1.5 eV too high. So a change in the barrier for electrons between insulators was no better than predicting none.", "caveats": ["By our own rule, a cell is partly crystallised if its cations' strongest Bragg peak is over half a perfect crystal's. Glassy ones have 0.15 to 0.4 of it, and some lie between.", "The hybrid's gaps of these glasses can miss those of real films by about 2 eV either way. Silica's is 9.9 eV against a measured 8.9 (Afanas'ev and Stesmans, 2000), and MgO's barriers on GaN are 2.3 eV for holes and 0.1 for electrons, against a measured 1.2 and 2.8 (Supardan and colleagues, 2019)."], "quench_ps": 13.8, "partly_crystallised": false, "strongest_bragg_peak_of_the_cations": 0.286, "barriers_ev": {"electrons": -1.453, "holes": 1.903}, "r2scan_gap_at_one_k_point_ev": 0.913, "largest_force_left_ev_angstrom": 0.778, "structure_from_learned_potential": {"lattice_angstrom": [[9.567, 5.524, 0.0], [-9.567, 5.524, 0.0], [0.0, 0.0, 47.288]], "sites_fractional": [["Ga", 0.002, 0.501, 0.5939], ["Ga", 0.1633, 0.834, 0.5936], ["Ga", 0.0006, 0.0016, 0.5927], ["Ga", 0.1663, 0.3366, 0.5938], ["Ga", 0.3318, 0.668, 0.5933], ["Ga", 0.3344, 0.1706, 0.5922], ["Ga", 0.5017, 0.5028, 0.5935], ["Ga", 0.6655, 0.834, 0.5924], ["Ga", 0.4983, 0.0028, 0.5937], ["Ga", 0.6661, 0.3357, 0.5932], ["Ga", 0.8343, 0.666, 0.5943], ["Ga", 0.8312, 0.1652, 0.5946], ["N", 0.1666, 0.6684, 0.5795], ["N", 0.3292, 0.0013, 0.5795], ["N", 0.1659, 0.1706, 0.5797], ["N", 0.3335, 0.5018, 0.5803], ["N", 0.498, 0.8341, 0.5798], ["N", 0.4993, 0.3369, 0.5789], ["N", 0.6679, 0.6672, 0.5799], ["N", 0.8329, 0.9996, 0.5794], ["N", 0.6662, 0.1677, 0.58], ["N", 0.837, 0.5011, 0.5797], ["N", 0.9992, 0.835, 0.5796], ["N", 0.9995, 0.3338, 0.5804], ["Ga", 0.1664, 0.6668, 0.5386], ["Ga", 0.3325, 0.9999, 0.5386], ["Ga", 0.1665, 0.1673, 0.5386], ["Ga", 0.3335, 0.5002, 0.5388], ["Ga", 0.4996, 0.8335, 0.5387], ["Ga", 0.5002, 0.334, 0.5383], ["Ga", 0.6672, 0.6666, 0.5388], ["Ga", 0.8334, 0.0002, 0.5386], ["Ga", 0.6668, 0.1668, 0.539], ["Ga", 0.8341, 0.5003, 0.5389], ["Ga", 0.9999, 0.8333, 0.5387], ["Ga", 0.9997, 0.3334, 0.5391], ["N", 0.0, 0.5, 0.5249], ["N", 0.1667, 0.8333, 0.5249], ["N", 0.0, 0.0, 0.5249], ["N", 0.1667, 0.3333, 0.5249], ["N", 0.3333, 0.6667, 0.5249], ["N", 0.3333, 0.1667, 0.5249], ["N", 0.5, 0.5, 0.5249], ["N", 0.6667, 0.8333, 0.5249], ["N", 0.5, 0.0, 0.5249], ["N", 0.6667, 0.3333, 0.5249], ["N", 0.8333, 0.6667, 0.5249], ["N", 0.8333, 0.1667, 0.5249], ["Ga", 0.0, 0.5, 0.4835], ["Ga", 0.1667, 0.8333, 0.4835], ["Ga", 0.0, 0.0, 0.4835], ["Ga", 0.1667, 0.3333, 0.4835], ["Ga", 0.3333, 0.6667, 0.4835], ["Ga", 0.3333, 0.1667, 0.4835], ["Ga", 0.5, 0.5, 0.4835], ["Ga", 0.6667, 0.8333, 0.4835], ["Ga", 0.5, 0.0, 0.4835], ["Ga", 0.6667, 0.3333, 0.4835], ["Ga", 0.8333, 0.6667, 0.4835], ["Ga", 0.8333, 0.1667, 0.4835], ["N", 0.1667, 0.6667, 0.47], ["N", 0.3333, 1.0, 0.47], ["N", 0.1667, 0.1667, 0.47], ["N", 0.3333, 0.5, 0.47], ["N", 0.5, 0.8333, 0.47], ["N", 0.5, 0.3333, 0.47], ["N", 0.6667, 0.6667, 0.47], ["N", 0.8333, 1.0, 0.47], ["N", 0.6667, 0.1667, 0.47], ["N", 0.8333, 0.5, 0.47], ["N", 0.0, 0.8333, 0.47], ["N", 1.0, 0.3333, 0.47], ["Ga", 0.1667, 0.6667, 0.4286], ["Ga", 0.3333, 1.0, 0.4286], ["Ga", 0.1667, 0.1667, 0.4286], ["Ga", 0.3333, 0.5, 0.4286], ["Ga", 0.5, 0.8333, 0.4286], ["Ga", 0.5, 0.3333, 0.4286], ["Ga", 0.6667, 0.6667, 0.4286], ["Ga", 0.8333, 1.0, 0.4286], ["Ga", 0.6667, 0.1667, 0.4286], ["Ga", 0.8333, 0.5, 0.4286], ["Ga", 0.0, 0.8333, 0.4286], ["Ga", 1.0, 0.3333, 0.4286], ["N", 0.0, 0.5, 0.415], ["N", 0.1667, 0.8333, 0.415], ["N", 0.0, 0.0, 0.415], ["N", 0.1667, 0.3333, 0.415], ["N", 0.3333, 0.6667, 0.415], ["N", 0.3333, 0.1667, 0.415], ["N", 0.5, 0.5, 0.415], ["N", 0.6667, 0.8333, 0.415], ["N", 0.5, 0.0, 0.415], ["N", 0.6667, 0.3333, 0.415], ["N", 0.8333, 0.6667, 0.415], ["N", 0.8333, 0.1667, 0.415], ["Ga", 0.0, 0.5, 0.3736], ["Ga", 0.1667, 0.8333, 0.3736], ["Ga", 0.0, 0.0, 0.3736], ["Ga", 0.1667, 0.3333, 0.3736], ["Ga", 0.3333, 0.6667, 0.3736], ["Ga", 0.3333, 0.1667, 0.3736], ["Ga", 0.5, 0.5, 0.3736], ["Ga", 0.6667, 0.8333, 0.3736], ["Ga", 0.5, 0.0, 0.3736], ["Ga", 0.6667, 0.3333, 0.3736], ["Ga", 0.8333, 0.6667, 0.3736], ["Ga", 0.8333, 0.1667, 0.3736], ["N", 0.1667, 0.6667, 0.3601], ["N", 0.3333, 1.0, 0.3601], ["N", 0.1667, 0.1667, 0.3601], ["N", 0.3333, 0.5, 0.3601], ["N", 0.5, 0.8333, 0.3601], ["N", 0.5, 0.3333, 0.3601], ["N", 0.6667, 0.6667, 0.3601], ["N", 0.8333, 1.0, 0.3601], ["N", 0.6667, 0.1667, 0.3601], ["N", 0.8333, 0.5, 0.3601], ["N", 0.0, 0.8333, 0.3601], ["N", 1.0, 0.3333, 0.3601], ["H", 0.3333, 1.0, 0.3385], ["H", 0.1667, 0.1667, 0.3385], ["H", 0.3333, 0.5, 0.3385], ["H", 0.5, 0.8333, 0.3385], ["H", 0.6667, 0.6667, 0.3385], ["H", 0.6667, 0.1667, 0.3385], ["H", 0.8333, 0.5, 0.3385], ["H", 0.0, 0.8333, 0.3385], ["H", 1.0, 0.3333, 0.3385], ["Ga", 0.9977, 0.4991, 0.0018], ["Ga", 0.168, 0.8334, 0.9991], ["Ga", 0.0009, 0.0031, 0.9987], ["Ga", 0.1623, 0.3325, 0.0011], ["Ga", 0.3346, 0.6655, 0.9995], ["Ga", 0.3307, 0.163, 0.9984], ["Ga", 0.4974, 0.498, 0.9985], ["Ga", 0.6652, 0.8325, 0.9982], ["Ga", 0.4987, 0.997, 0.9992], ["Ga", 0.6614, 0.3339, 0.0004], ["Ga", 0.8329, 0.6673, 0.9993], ["Ga", 0.8301, 0.1656, 1.0], ["N", 0.1663, 0.6663, 0.0133], ["N", 0.3329, 0.9976, 0.0133], ["N", 0.1654, 0.1668, 0.0133], ["N", 0.3316, 0.497, 0.0136], ["N", 0.5004, 0.8308, 0.0136], ["N", 0.4947, 0.3304, 0.0134], ["N", 0.6659, 0.6668, 0.0127], ["N", 0.8326, 0.9999, 0.0129], ["N", 0.6643, 0.1674, 0.0133], ["N", 0.8314, 0.5013, 0.0139], ["N", 0.0006, 0.8354, 0.0127], ["N", 0.9946, 0.3317, 0.0146], ["Ga", 0.1673, 0.6673, 0.0546], ["Ga", 0.3336, 0.9999, 0.0543], ["Ga", 0.1667, 0.1664, 0.0544], ["Ga", 0.3337, 0.4998, 0.0545], ["Ga", 0.5005, 0.833, 0.0544], ["Ga", 0.4988, 0.3328, 0.0544], ["Ga", 0.6664, 0.6669, 0.054], ["Ga", 0.8333, 0.9997, 0.0542], ["Ga", 0.6663, 0.1667, 0.0544], ["Ga", 0.8328, 0.5004, 0.0549], ["Ga", 0.0002, 0.8338, 0.0541], ["Ga", 0.9991, 0.3328, 0.0553], ["N", 0.0, 0.5, 0.0685], ["N", 0.1667, 0.8333, 0.0685], ["N", 0.0, 0.0, 0.0685], ["N", 0.1667, 0.3333, 0.0685], ["N", 0.3333, 0.6667, 0.0685], ["N", 0.3333, 0.1667, 0.0685], ["N", 0.5, 0.5, 0.0685], ["N", 0.6667, 0.8333, 0.0685], ["N", 0.5, 0.0, 0.0685], ["N", 0.6667, 0.3333, 0.0685], ["N", 0.8333, 0.6667, 0.0685], ["N", 0.8333, 0.1667, 0.0685], ["Ga", 0.0, 0.5, 0.1098], ["Ga", 0.1667, 0.8333, 0.1098], ["Ga", 0.0, 0.0, 0.1098], ["Ga", 0.1667, 0.3333, 0.1098], ["Ga", 0.3333, 0.6667, 0.1098], ["Ga", 0.3333, 0.1667, 0.1098], ["Ga", 0.5, 0.5, 0.1098], ["Ga", 0.6667, 0.8333, 0.1098], ["Ga", 0.5, 0.0, 0.1098], ["Ga", 0.6667, 0.3333, 0.1098], ["Ga", 0.8333, 0.6667, 0.1098], ["Ga", 0.8333, 0.1667, 0.1098], ["N", 0.1667, 0.6667, 0.1234], ["N", 0.3333, 1.0, 0.1234], ["N", 0.1667, 0.1667, 0.1234], ["N", 0.3333, 0.5, 0.1234], ["N", 0.5, 0.8333, 0.1234], ["N", 0.5, 0.3333, 0.1234], ["N", 0.6667, 0.6667, 0.1234], ["N", 0.8333, 1.0, 0.1234], ["N", 0.6667, 0.1667, 0.1234], ["N", 0.8333, 0.5, 0.1234], ["N", 0.0, 0.8333, 0.1234], ["N", 1.0, 0.3333, 0.1234], ["Ga", 0.1667, 0.6667, 0.1648], ["Ga", 0.3333, 1.0, 0.1648], ["Ga", 0.1667, 0.1667, 0.1648], ["Ga", 0.3333, 0.5, 0.1648], ["Ga", 0.5, 0.8333, 0.1648], ["Ga", 0.5, 0.3333, 0.1648], ["Ga", 0.6667, 0.6667, 0.1648], ["Ga", 0.8333, 1.0, 0.1648], ["Ga", 0.6667, 0.1667, 0.1648], ["Ga", 0.8333, 0.5, 0.1648], ["Ga", 0.0, 0.8333, 0.1648], ["Ga", 1.0, 0.3333, 0.1648], ["N", 0.0, 0.5, 0.1783], ["N", 0.1667, 0.8333, 0.1783], ["N", 0.0, 0.0, 0.1783], ["N", 0.1667, 0.3333, 0.1783], ["N", 0.3333, 0.6667, 0.1783], ["N", 0.3333, 0.1667, 0.1783], ["N", 0.5, 0.5, 0.1783], ["N", 0.6667, 0.8333, 0.1783], ["N", 0.5, 0.0, 0.1783], ["N", 0.6667, 0.3333, 0.1783], ["N", 0.8333, 0.6667, 0.1783], ["N", 0.8333, 0.1667, 0.1783], ["Ga", 0.0, 0.5, 0.2197], ["Ga", 0.1667, 0.8333, 0.2197], ["Ga", 0.0, 0.0, 0.2197], ["Ga", 0.1667, 0.3333, 0.2197], ["Ga", 0.3333, 0.6667, 0.2197], ["Ga", 0.3333, 0.1667, 0.2197], ["Ga", 0.5, 0.5, 0.2197], ["Ga", 0.6667, 0.8333, 0.2197], ["Ga", 0.5, 0.0, 0.2197], ["Ga", 0.6667, 0.3333, 0.2197], ["Ga", 0.8333, 0.6667, 0.2197], ["Ga", 0.8333, 0.1667, 0.2197], ["N", 0.1667, 0.6667, 0.2332], ["N", 0.3333, 1.0, 0.2332], ["N", 0.1667, 0.1667, 0.2332], ["N", 0.3333, 0.5, 0.2332], ["N", 0.5, 0.8333, 0.2332], ["N", 0.5, 0.3333, 0.2332], ["N", 0.6667, 0.6667, 0.2332], ["N", 0.8333, 1.0, 0.2332], ["N", 0.6667, 0.1667, 0.2332], ["N", 0.8333, 0.5, 0.2332], ["N", 0.0, 0.8333, 0.2332], ["N", 1.0, 0.3333, 0.2332], ["H", 0.3333, 1.0, 0.2548], ["H", 0.1667, 0.1667, 0.2548], ["H", 0.3333, 0.5, 0.2548], ["H", 0.5, 0.8333, 0.2548], ["H", 0.6667, 0.6667, 0.2548], ["H", 0.6667, 0.1667, 0.2548], ["H", 0.8333, 0.5, 0.2548], ["H", 0.0, 0.8333, 0.2548], ["H", 1.0, 0.3333, 0.2548], ["O", 0.4229, 0.474, 0.8685], ["O", 0.9797, 0.7725, 0.691], ["O", 0.563, 0.1827, 0.7971], ["O", 0.2525, 0.1784, 0.8452], ["O", 0.4705, 0.0026, 0.6311], ["Hf", 0.5356, 0.1786, 0.8875], ["O", 0.4635, 0.0386, 0.8506], ["O", 0.3351, 0.207, 0.6306], ["O", 0.2344, 0.9563, 0.8061], ["Sn", 0.4961, 0.7572, 0.7783], ["O", 0.506, 0.5182, 0.6333], ["O", 0.7017, 0.6708, 0.9131], ["O", 0.7446, 0.054, 0.69], ["Sn", 0.3815, 0.1353, 0.8214], ["O", 0.7461, 0.2396, 0.8655], ["O", 0.3925, 0.7379, 0.735], ["Hf", 0.632, 0.4872, 0.9316], ["O", 0.1632, 0.8259, 0.9596], ["O", 0.5262, 0.71, 0.8184], ["O", 0.9319, 0.9711, 0.8385], ["O", 0.8477, 0.014, 0.9162], ["O", 0.8063, 0.4123, 0.815], ["O", 0.0044, 0.0172, 0.9591], ["Sn", 0.218, 0.998, 0.9328], ["O", 0.9941, 0.4972, 0.9617], ["Sn", 0.1713, 0.1715, 0.7543], ["O", 0.3347, 0.2126, 0.7809], ["Hf", 0.6459, 0.9879, 0.9344], ["O", 0.3178, 0.1467, 0.9605], ["O", 0.4515, 0.9129, 0.7811], ["O", 0.4837, 0.0337, 0.7263], ["O", 0.8137, 0.5769, 0.7337], ["O", 0.7671, 0.1333, 0.785], ["Sn", 0.0698, 0.168, 0.8309], ["O", 0.8258, 0.4937, 0.9175], ["O", 0.1933, 0.3886, 0.8158], ["O", 0.3585, 0.5401, 0.6802], ["O", 0.1182, 0.748, 0.7497], ["O", 0.1213, 0.3312, 0.9631], ["Sn", 0.2315, 0.8007, 0.7867], ["O", 0.0271, 0.5143, 0.6334], ["O", 0.2729, 0.6432, 0.7925], ["O", 0.8451, 0.6766, 0.9597], ["O", 0.152, 0.8133, 0.6328], ["O", 0.9335, 0.2522, 0.8282], ["Sn", 0.6615, 0.4737, 0.827], ["O", 0.1363, 0.6218, 0.9139], ["Sn", 0.0641, 0.4756, 0.8114], ["Sn", 0.9147, 0.23, 0.7061], ["Sn", 0.7235, 0.189, 0.824], ["O", 0.0851, 0.4028, 0.6954], ["O", 0.6619, 0.9684, 0.8383], ["Hf", 0.7956, 0.7369, 0.7121], ["O", 0.9607, 0.3162, 0.9142], ["O", 0.5431, 0.8985, 0.8995], ["Sn", 0.1691, 0.1838, 0.6547], ["O", 0.6605, 0.3617, 0.6301], ["Sn", 0.332, 0.8461, 0.6528], ["O", 0.5143, 0.9813, 0.9617], ["Sn", 0.6056, 0.1081, 0.7609], ["Sn", 0.1741, 0.5053, 0.6597], ["Sn", 0.5603, 0.9014, 0.7101], ["Sn", 0.2955, 0.2969, 0.8868], ["Sn", 0.5174, 0.3578, 0.6543], ["O", 0.5374, 0.3134, 0.7362], ["O", 0.2117, 0.047, 0.7287], ["Hf", 0.5693, 0.6802, 0.6627], ["O", 0.2247, 0.381, 0.9156], ["Sn", 0.8506, 0.0159, 0.7655], ["O", 0.3102, 0.3667, 0.7403], ["Sn", 0.8311, 0.0008, 0.6544], ["Sn", 0.7174, 0.4045, 0.7079], ["Sn", 0.8183, 0.3316, 0.9402], ["Sn", 0.1959, 0.5155, 0.9381], ["Sn", 0.3861, 0.5601, 0.7221], ["O", 0.771, 0.2693, 0.7287], ["O", 0.8729, 0.4745, 0.6812], ["O", 0.1655, 0.1276, 0.9105], ["O", 0.6927, 0.8536, 0.9591], ["O", 0.6627, 0.9613, 0.7458], ["O", 0.1731, 0.3493, 0.6344], ["O", 0.5895, 0.7155, 0.7087], ["O", 0.7484, 0.6653, 0.841], ["O", 0.5034, 0.596, 0.7587], ["O", 0.0874, 0.2508, 0.8703], ["O", 0.0128, 0.0217, 0.6321], ["Hf", 0.8375, 0.8387, 0.933], ["O", 0.8238, 0.168, 0.9601], ["O", 0.3326, 0.2586, 0.6823], ["O", 0.5164, 0.4967, 0.9607], ["O", 0.3225, 0.6654, 0.6331], ["O", 0.4711, 0.4438, 0.812], ["O", 0.0391, 0.0999, 0.7875], ["O", 0.6756, 0.3587, 0.9616], ["O", 0.9778, 0.429, 0.7727], ["O", 0.0539, 0.5111, 0.852], ["O", 0.0033, 0.1312, 0.6799], ["O", 0.3023, 0.9621, 0.6854], ["Sn", 0.0045, 0.6637, 0.9347], ["O", 0.0362, 0.661, 0.8013], ["Sn", 0.37, 0.5355, 0.835], ["O", 0.5681, 0.2483, 0.6831], ["Sn", 0.4863, 0.4087, 0.7699], ["O", 0.4848, 0.8226, 0.6732], ["O", 0.8476, 0.6742, 0.6323], ["O", 0.8378, 0.1535, 0.6323], ["O", 0.3316, 0.6804, 0.8538], ["O", 0.4948, 0.3277, 0.9039], ["Sn", 0.4002, 0.1504, 0.7084], ["Hf", 0.8881, 0.5419, 0.7736], ["Hf", 0.035, 0.1803, 0.9316], ["O", 0.6294, 0.527, 0.6837], ["O", 0.0214, 0.8407, 0.9173], ["O", 0.1718, 0.6889, 0.679], ["O", 0.8793, 0.8859, 0.7386], ["O", 0.6877, 0.5003, 0.7829], ["O", 0.9914, 0.1736, 0.7394], ["O", 0.5417, 0.2887, 0.8469], ["Sn", 0.9719, 0.6421, 0.6564], ["O", 0.6624, 0.1753, 0.9177], ["O", 0.3423, 0.6542, 0.9615], ["Sn", 0.9581, 0.3332, 0.872], ["O", 0.7203, 0.8466, 0.787], ["Sn", 0.7406, 0.8336, 0.8293], ["Sn", 0.4792, 0.8692, 0.8608], ["Sn", 0.1548, 0.8254, 0.7117], ["O", 0.7776, 0.8204, 0.6748], ["O", 0.3587, 0.0334, 0.9031], ["O", 0.6647, 0.8338, 0.6313]]}, "structure_after_r2scan": {"lattice_angstrom": [[9.567, 5.524, 0.0], [-9.567, 5.524, 0.0], [0.0, 0.0, 47.288]], "sites_fractional": [["Ga", 0.0029, 0.4977, 0.5935], ["Ga", 0.1644, 0.831, 0.5937], ["Ga", 0.0011, 0.9986, 0.5923], ["Ga", 0.1669, 0.3329, 0.5931], ["Ga", 0.3331, 0.6652, 0.5927], ["Ga", 0.3354, 0.1678, 0.5919], ["Ga", 0.5022, 0.5, 0.5934], ["Ga", 0.6664, 0.8318, 0.5919], ["Ga", 0.4993, 0.0015, 0.5934], ["Ga", 0.6672, 0.3335, 0.5935], ["Ga", 0.8354, 0.6634, 0.5945], ["Ga", 0.8318, 0.1628, 0.5949], ["N", 0.1675, 0.6659, 0.5795], ["N", 0.3297, 0.9986, 0.5796], ["N", 0.1669, 0.1675, 0.5797], ["N", 0.3343, 0.4989, 0.5802], ["N", 0.4992, 0.8327, 0.5798], ["N", 0.5007, 0.3348, 0.5791], ["N", 0.6689, 0.6647, 0.5801], ["N", 0.8341, 0.9982, 0.5795], ["N", 0.6677, 0.1662, 0.5803], ["N", 0.8374, 0.4985, 0.58], ["N", 0.0001, 0.832, 0.5799], ["N", 0.9999, 0.3305, 0.5805], ["Ga", 0.1665, 0.6667, 0.5384], ["Ga", 0.3326, 0.9994, 0.5384], ["Ga", 0.1667, 0.167, 0.5383], ["Ga", 0.3337, 0.4999, 0.5385], ["Ga", 0.4998, 0.8336, 0.5384], ["Ga", 0.5005, 0.3339, 0.5382], ["Ga", 0.6675, 0.6662, 0.5387], ["Ga", 0.8336, 0.0003, 0.5384], ["Ga", 0.667, 0.1668, 0.539], ["Ga", 0.834, 0.4999, 0.5388], ["Ga", 1.0, 0.8328, 0.5386], ["Ga", 0.9995, 0.3329, 0.5388], ["N", 0.0, 0.5, 0.5249], ["N", 0.1667, 0.8333, 0.5249], ["N", 0.0, 0.0, 0.5249], ["N", 0.1667, 0.3333, 0.5249], ["N", 0.3333, 0.6667, 0.5249], ["N", 0.3333, 0.1667, 0.5249], ["N", 0.5, 0.5, 0.5249], ["N", 0.6667, 0.8333, 0.5249], ["N", 0.5, 0.0, 0.5249], ["N", 0.6667, 0.3333, 0.5249], ["N", 0.8333, 0.6667, 0.5249], ["N", 0.8333, 0.1667, 0.5249], ["Ga", 0.0, 0.5, 0.4835], ["Ga", 0.1667, 0.8333, 0.4835], ["Ga", 0.0, 0.0, 0.4835], ["Ga", 0.1667, 0.3333, 0.4835], ["Ga", 0.3333, 0.6667, 0.4835], ["Ga", 0.3333, 0.1667, 0.4835], ["Ga", 0.5, 0.5, 0.4835], ["Ga", 0.6667, 0.8333, 0.4835], ["Ga", 0.5, 0.0, 0.4835], ["Ga", 0.6667, 0.3333, 0.4835], ["Ga", 0.8333, 0.6667, 0.4835], ["Ga", 0.8333, 0.1667, 0.4835], ["N", 0.1667, 0.6667, 0.47], ["N", 0.3333, 1.0, 0.47], ["N", 0.1667, 0.1667, 0.47], ["N", 0.3333, 0.5, 0.47], ["N", 0.5, 0.8333, 0.47], ["N", 0.5, 0.3333, 0.47], ["N", 0.6667, 0.6667, 0.47], ["N", 0.8333, 1.0, 0.47], ["N", 0.6667, 0.1667, 0.47], ["N", 0.8333, 0.5, 0.47], ["N", 0.0, 0.8333, 0.47], ["N", 1.0, 0.3333, 0.47], ["Ga", 0.1667, 0.6667, 0.4286], ["Ga", 0.3333, 1.0, 0.4286], ["Ga", 0.1667, 0.1667, 0.4286], ["Ga", 0.3333, 0.5, 0.4286], ["Ga", 0.5, 0.8333, 0.4286], ["Ga", 0.5, 0.3333, 0.4286], ["Ga", 0.6667, 0.6667, 0.4286], ["Ga", 0.8333, 1.0, 0.4286], ["Ga", 0.6667, 0.1667, 0.4286], ["Ga", 0.8333, 0.5, 0.4286], ["Ga", 0.0, 0.8333, 0.4286], ["Ga", 1.0, 0.3333, 0.4286], ["N", 0.0, 0.5, 0.415], ["N", 0.1667, 0.8333, 0.415], ["N", 0.0, 0.0, 0.415], ["N", 0.1667, 0.3333, 0.415], ["N", 0.3333, 0.6667, 0.415], ["N", 0.3333, 0.1667, 0.415], ["N", 0.5, 0.5, 0.415], ["N", 0.6667, 0.8333, 0.415], ["N", 0.5, 0.0, 0.415], ["N", 0.6667, 0.3333, 0.415], ["N", 0.8333, 0.6667, 0.415], ["N", 0.8333, 0.1667, 0.415], ["Ga", 0.0, 0.5, 0.3736], ["Ga", 0.1667, 0.8333, 0.3736], ["Ga", 0.0, 0.0, 0.3736], ["Ga", 0.1667, 0.3333, 0.3736], ["Ga", 0.3333, 0.6667, 0.3736], ["Ga", 0.3333, 0.1667, 0.3736], ["Ga", 0.5, 0.5, 0.3736], ["Ga", 0.6667, 0.8333, 0.3736], ["Ga", 0.5, 0.0, 0.3736], ["Ga", 0.6667, 0.3333, 0.3736], ["Ga", 0.8333, 0.6667, 0.3736], ["Ga", 0.8333, 0.1667, 0.3736], ["N", 0.1667, 0.6667, 0.3601], ["N", 0.3333, 1.0, 0.3601], ["N", 0.1667, 0.1667, 0.3601], ["N", 0.3333, 0.5, 0.3601], ["N", 0.5, 0.8333, 0.3601], ["N", 0.5, 0.3333, 0.3601], ["N", 0.6667, 0.6667, 0.3601], ["N", 0.8333, 1.0, 0.3601], ["N", 0.6667, 0.1667, 0.3601], ["N", 0.8333, 0.5, 0.3601], ["N", 0.0, 0.8333, 0.3601], ["N", 1.0, 0.3333, 0.3601], ["H", 0.3333, 1.0, 0.3385], ["H", 0.1667, 0.1667, 0.3385], ["H", 0.3333, 0.5, 0.3385], ["H", 0.5, 0.8333, 0.3385], ["H", 0.6667, 0.6667, 0.3385], ["H", 0.6667, 0.1667, 0.3385], ["H", 0.8333, 0.5, 0.3385], ["H", 0.0, 0.8333, 0.3385], ["H", 1.0, 0.3333, 0.3385], ["Ga", 0.9988, 0.5001, 0.0023], ["Ga", 0.1689, 0.8341, 0.9992], ["Ga", 0.002, 0.0039, 0.9991], ["Ga", 0.163, 0.3328, 0.0014], ["Ga", 0.335, 0.6659, 0.9997], ["Ga", 0.332, 0.163, 0.9985], ["Ga", 0.4983, 0.499, 0.9989], ["Ga", 0.6667, 0.8336, 0.9987], ["Ga", 0.499, 0.9971, 0.9994], ["Ga", 0.662, 0.3347, 0.0008], ["Ga", 0.8336, 0.6678, 0.9995], ["Ga", 0.8302, 0.1659, 0.0005], ["N", 0.1671, 0.6673, 0.0133], ["N", 0.3335, 0.9978, 0.0133], ["N", 0.1671, 0.1673, 0.0132], ["N", 0.3323, 0.4977, 0.0135], ["N", 0.5014, 0.8313, 0.0135], ["N", 0.4952, 0.3312, 0.0134], ["N", 0.6671, 0.6676, 0.0127], ["N", 0.8338, 0.0008, 0.013], ["N", 0.6642, 0.1677, 0.0133], ["N", 0.8323, 0.5021, 0.0139], ["N", 0.0013, 0.8358, 0.0125], ["N", 0.9954, 0.3323, 0.0146], ["Ga", 0.1675, 0.6675, 0.0548], ["Ga", 0.3336, 0.9999, 0.0545], ["Ga", 0.167, 0.1665, 0.0545], ["Ga", 0.3338, 0.4998, 0.0547], ["Ga", 0.5006, 0.8331, 0.0545], ["Ga", 0.4987, 0.3329, 0.0545], ["Ga", 0.6666, 0.667, 0.0542], ["Ga", 0.8334, 0.9998, 0.0545], ["Ga", 0.666, 0.1667, 0.0546], ["Ga", 0.8329, 0.5006, 0.0551], ["Ga", 0.0003, 0.8339, 0.0542], ["Ga", 0.9991, 0.3328, 0.0554], ["N", 0.0, 0.5, 0.0685], ["N", 0.1667, 0.8333, 0.0685], ["N", 0.0, 0.0, 0.0685], ["N", 0.1667, 0.3333, 0.0685], ["N", 0.3333, 0.6667, 0.0685], ["N", 0.3333, 0.1667, 0.0685], ["N", 0.5, 0.5, 0.0685], ["N", 0.6667, 0.8333, 0.0685], ["N", 0.5, 0.0, 0.0685], ["N", 0.6667, 0.3333, 0.0685], ["N", 0.8333, 0.6667, 0.0685], ["N", 0.8333, 0.1667, 0.0685], ["Ga", 0.0, 0.5, 0.1098], ["Ga", 0.1667, 0.8333, 0.1098], ["Ga", 0.0, 0.0, 0.1098], ["Ga", 0.1667, 0.3333, 0.1098], ["Ga", 0.3333, 0.6667, 0.1098], ["Ga", 0.3333, 0.1667, 0.1098], ["Ga", 0.5, 0.5, 0.1098], ["Ga", 0.6667, 0.8333, 0.1098], ["Ga", 0.5, 0.0, 0.1098], ["Ga", 0.6667, 0.3333, 0.1098], ["Ga", 0.8333, 0.6667, 0.1098], ["Ga", 0.8333, 0.1667, 0.1098], ["N", 0.1667, 0.6667, 0.1234], ["N", 0.3333, 1.0, 0.1234], ["N", 0.1667, 0.1667, 0.1234], ["N", 0.3333, 0.5, 0.1234], ["N", 0.5, 0.8333, 0.1234], ["N", 0.5, 0.3333, 0.1234], ["N", 0.6667, 0.6667, 0.1234], ["N", 0.8333, 1.0, 0.1234], ["N", 0.6667, 0.1667, 0.1234], ["N", 0.8333, 0.5, 0.1234], ["N", 0.0, 0.8333, 0.1234], ["N", 1.0, 0.3333, 0.1234], ["Ga", 0.1667, 0.6667, 0.1648], ["Ga", 0.3333, 1.0, 0.1648], ["Ga", 0.1667, 0.1667, 0.1648], ["Ga", 0.3333, 0.5, 0.1648], ["Ga", 0.5, 0.8333, 0.1648], ["Ga", 0.5, 0.3333, 0.1648], ["Ga", 0.6667, 0.6667, 0.1648], ["Ga", 0.8333, 1.0, 0.1648], ["Ga", 0.6667, 0.1667, 0.1648], ["Ga", 0.8333, 0.5, 0.1648], ["Ga", 0.0, 0.8333, 0.1648], ["Ga", 1.0, 0.3333, 0.1648], ["N", 0.0, 0.5, 0.1783], ["N", 0.1667, 0.8333, 0.1783], ["N", 0.0, 0.0, 0.1783], ["N", 0.1667, 0.3333, 0.1783], ["N", 0.3333, 0.6667, 0.1783], ["N", 0.3333, 0.1667, 0.1783], ["N", 0.5, 0.5, 0.1783], ["N", 0.6667, 0.8333, 0.1783], ["N", 0.5, 0.0, 0.1783], ["N", 0.6667, 0.3333, 0.1783], ["N", 0.8333, 0.6667, 0.1783], ["N", 0.8333, 0.1667, 0.1783], ["Ga", 0.0, 0.5, 0.2197], ["Ga", 0.1667, 0.8333, 0.2197], ["Ga", 0.0, 0.0, 0.2197], ["Ga", 0.1667, 0.3333, 0.2197], ["Ga", 0.3333, 0.6667, 0.2197], ["Ga", 0.3333, 0.1667, 0.2197], ["Ga", 0.5, 0.5, 0.2197], ["Ga", 0.6667, 0.8333, 0.2197], ["Ga", 0.5, 0.0, 0.2197], ["Ga", 0.6667, 0.3333, 0.2197], ["Ga", 0.8333, 0.6667, 0.2197], ["Ga", 0.8333, 0.1667, 0.2197], ["N", 0.1667, 0.6667, 0.2332], ["N", 0.3333, 1.0, 0.2332], ["N", 0.1667, 0.1667, 0.2332], ["N", 0.3333, 0.5, 0.2332], ["N", 0.5, 0.8333, 0.2332], ["N", 0.5, 0.3333, 0.2332], ["N", 0.6667, 0.6667, 0.2332], ["N", 0.8333, 1.0, 0.2332], ["N", 0.6667, 0.1667, 0.2332], ["N", 0.8333, 0.5, 0.2332], ["N", 0.0, 0.8333, 0.2332], ["N", 1.0, 0.3333, 0.2332], ["H", 0.3333, 1.0, 0.2548], ["H", 0.1667, 0.1667, 0.2548], ["H", 0.3333, 0.5, 0.2548], ["H", 0.5, 0.8333, 0.2548], ["H", 0.6667, 0.6667, 0.2548], ["H", 0.6667, 0.1667, 0.2548], ["H", 0.8333, 0.5, 0.2548], ["H", 0.0, 0.8333, 0.2548], ["H", 1.0, 0.3333, 0.2548], ["O", 0.3898, 0.4868, 0.8645], ["O", 0.9999, 0.7582, 0.6925], ["O", 0.5732, 0.1794, 0.7966], ["O", 0.2605, 0.1836, 0.844], ["O", 0.4725, 0.0018, 0.6311], ["Hf", 0.5426, 0.1895, 0.8876], ["O", 0.4931, 0.0551, 0.8493], ["O", 0.3365, 0.1985, 0.6308], ["O", 0.2551, 0.9497, 0.8069], ["Sn", 0.5408, 0.7658, 0.782], ["O", 0.5072, 0.5108, 0.6337], ["O", 0.7038, 0.6766, 0.9128], ["O", 0.7499, 0.0432, 0.6914], ["Sn", 0.3888, 0.1404, 0.8197], ["O", 0.7487, 0.2363, 0.8683], ["O", 0.3594, 0.7331, 0.7256], ["Hf", 0.6372, 0.4953, 0.9321], ["O", 0.164, 0.8269, 0.9594], ["O", 0.5449, 0.7199, 0.8251], ["O", 0.9484, 0.9665, 0.8417], ["O", 0.8523, 0.0175, 0.9161], ["O", 0.8095, 0.3916, 0.8208], ["O", 0.008, 0.0195, 0.9592], ["Sn", 0.2254, 0.0002, 0.9321], ["O", 0.9949, 0.4984, 0.9619], ["Sn", 0.1862, 0.1823, 0.7559], ["O", 0.3524, 0.2261, 0.7823], ["Hf", 0.6445, 0.9874, 0.9348], ["O", 0.3258, 0.1441, 0.9604], ["O", 0.4734, 0.9048, 0.7847], ["O", 0.4947, 0.0308, 0.7283], ["O", 0.8172, 0.567, 0.7317], ["O", 0.7743, 0.1173, 0.7858], ["Sn", 0.0726, 0.1633, 0.8314], ["O", 0.8275, 0.4941, 0.9176], ["O", 0.1734, 0.3724, 0.8128], ["O", 0.3616, 0.5323, 0.68], ["O", 0.1086, 0.7242, 0.7507], ["O", 0.1212, 0.3284, 0.9632], ["Sn", 0.2702, 0.7828, 0.7998], ["O", 0.0301, 0.5053, 0.6332], ["O", 0.3281, 0.6294, 0.7896], ["O", 0.8446, 0.6769, 0.9594], ["O", 0.1562, 0.8071, 0.6333], ["O", 0.9218, 0.2298, 0.8303], ["Sn", 0.6777, 0.4749, 0.8254], ["O", 0.1369, 0.6224, 0.9138], ["Sn", 0.0172, 0.4354, 0.8131], ["Sn", 0.9216, 0.2229, 0.7058], ["Sn", 0.7112, 0.1673, 0.8273], ["O", 0.0902, 0.3975, 0.6955], ["O", 0.6779, 0.9693, 0.8415], ["Hf", 0.8109, 0.7301, 0.7096], ["O", 0.9643, 0.3176, 0.9162], ["O", 0.5395, 0.8854, 0.8993], ["Sn", 0.1711, 0.174, 0.6544], ["O", 0.6596, 0.3502, 0.631], ["Sn", 0.3382, 0.8404, 0.6518], ["O", 0.5121, 0.9777, 0.9617], ["Sn", 0.62, 0.1028, 0.7619], ["Sn", 0.1787, 0.4943, 0.6587], ["Sn", 0.5618, 0.8974, 0.7097], ["Sn", 0.2989, 0.3089, 0.8857], ["Sn", 0.5165, 0.3487, 0.6546], ["O", 0.5445, 0.3131, 0.7358], ["O", 0.2237, 0.0592, 0.7318], ["Hf", 0.5693, 0.6767, 0.6618], ["O", 0.2301, 0.3869, 0.9157], ["Sn", 0.8612, 0.0053, 0.7651], ["O", 0.3215, 0.3805, 0.7424], ["Sn", 0.8337, 0.994, 0.6541], ["Sn", 0.7178, 0.3916, 0.7068], ["Sn", 0.8171, 0.3318, 0.941], ["Sn", 0.1901, 0.5131, 0.9388], ["Sn", 0.3898, 0.5665, 0.7219], ["O", 0.774, 0.2559, 0.7279], ["O", 0.8778, 0.463, 0.6813], ["O", 0.1792, 0.1362, 0.9108], ["O", 0.6957, 0.8569, 0.9593], ["O", 0.6569, 0.9309, 0.7477], ["O", 0.1747, 0.3391, 0.6343], ["O", 0.5889, 0.7137, 0.7072], ["O", 0.7717, 0.661, 0.8417], ["O", 0.5296, 0.612, 0.7563], ["O", 0.0854, 0.2412, 0.8714], ["O", 0.0136, 0.0143, 0.6321], ["Hf", 0.8413, 0.8429, 0.9331], ["O", 0.8173, 0.1661, 0.9606], ["O", 0.3314, 0.2456, 0.6828], ["O", 0.5201, 0.5015, 0.9608], ["O", 0.3297, 0.6595, 0.6327], ["O", 0.4928, 0.4683, 0.8085], ["O", 0.048, 0.0926, 0.788], ["O", 0.6764, 0.3622, 0.9619], ["O", 0.9623, 0.4186, 0.7715], ["O", 0.0677, 0.4969, 0.853], ["O", 0.0063, 0.1242, 0.6798], ["O", 0.309, 0.9393, 0.6888], ["Sn", 0.0068, 0.6661, 0.9346], ["O", 0.0653, 0.6425, 0.803], ["Sn", 0.3592, 0.5328, 0.8267], ["O", 0.564, 0.2338, 0.6834], ["Sn", 0.5095, 0.4201, 0.7678], ["O", 0.4945, 0.8242, 0.6717], ["O", 0.849, 0.6637, 0.6328], ["O", 0.8375, 0.1474, 0.633], ["O", 0.3212, 0.7292, 0.84], ["O", 0.499, 0.341, 0.9018], ["Sn", 0.3975, 0.1359, 0.7092], ["Hf", 0.9249, 0.5687, 0.7682], ["Hf", 0.0423, 0.1807, 0.9315], ["O", 0.6362, 0.5184, 0.6844], ["O", 0.0254, 0.8448, 0.9172], ["O", 0.1771, 0.6691, 0.677], ["O", 0.8758, 0.8699, 0.7382], ["O", 0.7156, 0.5036, 0.7826], ["O", 0.9978, 0.168, 0.7398], ["O", 0.5429, 0.2976, 0.8452], ["Sn", 0.9756, 0.6324, 0.656], ["O", 0.6574, 0.1753, 0.9187], ["O", 0.3377, 0.6523, 0.9616], ["Sn", 0.9587, 0.3258, 0.8743], ["O", 0.7491, 0.8432, 0.791], ["Sn", 0.757, 0.8296, 0.834], ["Sn", 0.4852, 0.8723, 0.8603], ["Sn", 0.1765, 0.7731, 0.7124], ["O", 0.7839, 0.8127, 0.6739], ["O", 0.3666, 0.0374, 0.9016], ["O", 0.6677, 0.8292, 0.631]]}, "definitions": "The barrier for holes is the channel's valence edge less the insulator's, and that for electrons is the insulator's conduction edge less the channel's. By our own rule, the glass's valence edge passes over one filled level for every 20 anions, which in oxides usually puts it 0.2 to 0.7 eV under the highest, and with nitrogen can put it further. Its conduction edge passes over up to as many empty levels that are spread over fewer than ten atoms.", "run_times": ["r²SCAN and HSE06 on the channel's crystal (4 atoms): 11 s on 16 vCPUs (Intel Xeon).", "melt, quench and vibrations of the glass with PET-MAD, 6 runs (105 atoms): 2,421 to 2,535 s each on 4 vCPUs (AMD EPYC).", "r²SCAN relaxation of the glass in the DFT code, 6 runs (105 atoms): 154 to 639 s each on 16 vCPUs (AMD EPYC, Intel Xeon).", "levels of the glass in the DFT code, once with HSE06 and twice with dielectric-dependent PBE0, 6 runs (105 atoms): 308 to 719 s each on 16 vCPUs (AMD EPYC, Intel Xeon).", "melt and quench of the insulator on the channel with PET-MAD, 10 runs (297 atoms): 724 to 1,535 s each on 16 vCPUs (AMD EPYC, Intel Xeon).", "r²SCAN relaxation of the stack in the DFT code, 10 runs (387 atoms): 436 to 2,059 s each on 16 vCPUs (AMD EPYC, Intel Xeon)."]}